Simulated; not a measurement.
{"formula": "Bi4Te3", "space_group": "R-3m", "property": "electron–phonon coupling and superconductivity", "method": {"name": "An attempt at harmonic phonons and their coupling to the electrons by linear response in r²SCAN, without spin–orbit coupling", "program": "dft", "known_error": "In our tests on 39 superconductors it gave 0.3 to 5.5 times the measured transition temperature, and typically 1.3 times, on 20 its λ was typically 1.5 times the value inferred from experiment, and a few metals that hardly superconduct, or don't, got transitions of up to 12 K."}, "notes": ["The run wasn't on the structure given, but on the one to which it relaxes again in r²SCAN without dispersion forces."], "caution": "The crystal's structure or ground state is in some doubt; see the notes after the results.", "values": {"electron_phonon_coupling_lambda": null, "superconducting_temperature_K": null}, "structure": {"cell": {"a": 4.449, "c": 42.437}, "sites": [["Bi", "6c", 0, 0, 0.1472], ["Bi", "6c", 0, 0, 0.2863], ["Te", "3a", 0, 0, 0], ["Te", "6c", 0, 0, 0.4205]], "relaxed_in": "r²SCAN+rVV10", "starting_structure": "a measured one from the Crystallography Open Database"}, "ground_state": {"method": "r²SCAN+rVV10", "program": "dft", "energy_above_hull_meV_per_atom": 0, "magnetic_order": "none"}, "notes_on_the_results": {"notes": ["No value is given. On its mesh of k-points, and without spin–orbit coupling, r²SCAN gives it a gap of about 0.6 eV, so the linear response wasn't started. The crystal may be a semiconductor, or a semimetal whose small pockets that mesh misses.", "The remaining notes are on the crystal's structure and ground state.", "The ground state's bands, in r²SCAN+rVV10, touch or overlap only slightly, and that functional can close a real gap."]}, "run_times": {"this_property": ["r²SCAN single point (7 atoms, 49 k-points): 6 s on 4 vCPUs (AMD EPYC).", "r²SCAN relaxation, 2 runs (7 atoms): 15 s (100 k-points, 8 steps) and 18 s (169 k-points, 6 steps) on 4 vCPUs (AMD EPYC).", "Together these used 2.6 vCPU-minutes."]}}